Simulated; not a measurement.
{"formula": "Ba5P2O2", "space_group": "Ima2", "property": "Bader charges", "method": {"name": "r²SCAN+rVV10, with Bader's analysis of the density", "program": "our DFT code", "known_error": "In our tests on over 100 crystals, our DFT code's and VASP's mean charges of an element differed by 0.01 e in the median, and by about 0.3 e at most, in perchlorates, where our DFT code's match a calculation with all the electrons."}, "notes": ["A Bader charge is not an oxidation state: in a salt it's usually smaller, and in an alloy it also counts how the atoms share the space.", "Our own script averages the atoms' charges, and gives any maximum of the density on a bond between two like atoms of a non-metal or metalloid to those atoms.", "The remaining notes are on the crystal's structure and ground state.", "The gap in r²SCAN+rVV10 is typically 20 to 30% too narrow, by our tests."], "structure": {"cell": {"a": 20.496, "b": 7.504, "c": 7.192}, "sites": [["Ba", "4b", 0.25, 0.1206, 0], ["Ba", "8c", 0.0138, 0.2443, 0.1445], ["Ba", "8c", 0.1409, 0.5624, 0.9267], ["P", "8c", 0.1085, 0.5199, 0.3866], ["O", "4a", 0, 0, 0.4008], ["O", "4b", 0.25, 0.0676, 0.3553]], "relaxed_in": "r²SCAN+rVV10", "starting_structure": "a calculated one from the Alexandria database"}, "values": {"mean_charges_e": {"Ba": 1.36, "P": -1.92, "O": -1.47}, "mean_basin_volumes_Å3": {"Ba": 29.2, "P": 46.4, "O": 18.6}}, "ground_state": {"method": "r²SCAN+rVV10", "program": "our DFT code", "energy_above_hull_meV_per_atom": 20, "magnetic_order": "none"}, "run_times": {"this_property": ["Our DFT code, r²SCAN+rVV10 single point with Bader charges (18 atoms, 72 k-points): 29 s on 16 vCPUs (AMD EPYC)."]}}